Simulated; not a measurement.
{"material": "amorphous Si₅₃Ca₄₇ oxide", "family": "silicate glasses and oxynitrides", "design": {"base": "Si", "second": "Ca", "second_percent": 47, "third": null, "third_percent": 0, "fourth": null, "fourth_percent": 0, "nitrogen": 0}, "nominal_atomic_percent": {"Ca": 18.58, "O": 60.47, "Si": 20.95}, "method": "One cell of this glass, which learned potentials quenched from the melt and DFT then relaxed. One cell's values scatter about the glass's. Springs kept the hot anions from pairing. So fast a quench leaves more disorder than a real glass has, and the composition may really crystallise or unmix. VASP then calculated the cells in r²SCAN+rVV10 at one k-point, without spin. A cell counts as relaxed if no force is over 0.15 eV/Å. A learned potential proposes how the ions follow a strain or a field, and directions in which it slides are pinned. That can leave one cell's modulus a fifth too high. The moduli are Voigt's averages, an upper bound. Neighbours are counted within 1.32 times the cation's usual distance to its three nearest anions, and their means are over the cations. The mean bond length averages each kind of bond's median. The formation energy is from the elements' crystals and molecules, whose runs had their own cutoff and k-meshes, with no correction. The electrons' responses are plain r²SCAN's. The spectrum is of independent electrons on a finer mesh, with the empty bands raised by HSE06's shift. Tauc's line is fitted where α is 30,000 to 200,000 per cm, and no gap is given where it ends well below the cells' lowest transitions. The index is at 633 nm, from ε∞ in a finite field, with that spectrum's dispersion.", "check_against_measurements": {"summary": "Against measurements on dense films and bulk glasses of oxides and oxynitrides, this method's mean error, and its root-mean-square error in a change, were: density 1% low and 5% (45 cases); Young's modulus 18% low and 21% (29 cases); index 1% high and 3% (34 cases); dielectric constant κ 3% low and 37% (76 cases); Tauc gap 13% low and 23% (31 cases, and 1 with no value). Over amorphous materials of all sorts, they were 1% high and 2% for 50 bond lengths, and 1% high and 13% for 53 coordination numbers. No formation energy or thermal conductivity was compared.", "properties": {"density": {"bar": "met", "least_change_taken_as_resolved": "12%"}, "Young's modulus": {"bar": "missed, with an error in a change of 21% (23% among films), against a bar of 11% and 64% for predicting no change", "least_change_taken_as_resolved": "26%"}, "refractive index": {"bar": "missed, with an error in a change of 4.1% among films, against a bar of 3.5% and 19% for predicting no change", "least_change_taken_as_resolved": "7%"}, "dielectric constant κ": {"bar": "missed, with an error in a change of 37% (45% among films), against a bar of 15% and 90% for predicting no change", "least_change_taken_as_resolved": "57%"}, "Tauc gap": {"bar": "missed, with an error in a change of 23%, against a bar of 9% and 39% for predicting no change", "least_change_taken_as_resolved": "26%"}, "mean bond length": {"bar": "missed, with an error in a change of 2.7% among films, against a bar of 2% and 22% for predicting no change", "least_change_taken_as_resolved": "4%"}, "mean coordination number": {"bar": "missed, with an error in a change of 13% (15% among films), against a bar of 10% and 69% for predicting no change", "least_change_taken_as_resolved": "17%"}}}, "atoms_in_the_cell": {"Ca": 18, "O": 60, "Si": 21}, "density_g_per_cm3": 2.946, "youngs_modulus_gpa": 82.357, "mean_coordination": 5.256, "mean_bond_length_angstrom": 2.091, "formation_energy_ev_per_atom": -3.201, "static_dielectric_constant": 9.037, "refractive_index": 1.661, "tauc_gap_ev": 6.418, "bulk_modulus_gpa": 68.183, "shear_modulus_gpa": 31.708, "electronic_dielectric_constant": 2.716, "hse06_gap_between_levels_at_gamma_ev": 5.906, "failures": [], "structure_from_the_learned_potential": {"cubic_cell_side_angstrom": 10.881, "positions_angstrom": {"Ca": [[4.288, 5.797, 3.548], [7.196, 8.108, 4.74], [0.685, 1.659, 1.043], [8.472, 1.657, 8.256], [1.003, 4.828, 3.991], [1.703, 8.095, 1.906], [9.667, 4.858, 6.781], [9.333, 4.025, 10.72], [5.055, 7.341, 7.602], [2.38, 8.33, 8.75], [6.057, 9.964, 0.238], [4.602, 2.902, 5.867], [1.401, 1.638, 7.58], [5.023, 1.143, 9.045], [2.094, 8.191, 5.527], [8.036, 7.49, 1.174], [7.973, 3.986, 3.581], [10.585, 9.888, 9.921]], "O": [[6.126, 5.098, 7.227], [5.892, 4.279, 4.588], [2.303, 4.114, 7.853], [7.323, 4.272, 1.267], [3.111, 4.667, 5.324], [6.861, 8.552, 6.996], [4.037, 10.159, 10.056], [9.62, 7.115, 8.014], [10.15, 2.329, 6.873], [9.11, 9.69, 7.811], [8.634, 9.706, 0.497], [3.011, 1.418, 0.112], [3.404, 8.067, 3.613], [3.8, 1.078, 7.103], [4.761, 1.608, 2.232], [4.861, 10.176, 2.557], [8.367, 3.954, 8.508], [4.695, 10.408, 4.972], [10.319, 9.368, 3.208], [2.172, 5.804, 2.136], [0.139, 5.235, 8.987], [3.512, 1.59, 4.291], [4.026, 8.105, 1.177], [1.162, 2.29, 5.199], [6.851, 10.621, 8.885], [8.054, 10.5, 4.001], [6.277, 4.808, 9.744], [2.131, 10.708, 5.471], [2.806, 3.358, 1.774], [9.55, 8.246, 5.538], [7.982, 5.588, 5.407], [5.036, 5.67, 0.97], [6.094, 1.379, 4.299], [10.294, 0.694, 4.65], [2.248, 4.813, 10.49], [0.635, 7.246, 3.91], [9.256, 6.263, 10.589], [1.436, 0.779, 2.915], [3.656, 9.225, 7.045], [1.679, 10.856, 9.107], [4.0, 7.03, 9.64], [6.022, 7.818, 2.832], [8.356, 2.149, 5.012], [0.779, 5.494, 6.128], [7.128, 1.041, 0.566], [0.486, 7.755, 10.001], [0.789, 2.778, 9.537], [1.585, 10.051, 0.599], [2.893, 6.662, 7.104], [7.393, 0.24, 6.472], [10.07, 3.686, 4.443], [6.206, 2.655, 7.976], [9.6, 1.145, 10.414], [4.97, 3.127, 0.198], [5.506, 6.719, 5.367], [0.646, 8.793, 7.239], [0.327, 3.999, 1.331], [8.858, 7.189, 3.252], [9.459, 0.81, 2.076], [6.284, 7.765, 10.734]], "Si": [[5.97, 4.428, 0.409], [10.322, 6.663, 9.474], [9.601, 10.793, 3.432], [3.658, 10.589, 6.217], [2.293, 5.266, 6.607], [3.905, 2.342, 1.145], [1.403, 4.207, 9.245], [1.841, 4.574, 1.171], [2.602, 10.756, 10.444], [10.073, 7.906, 3.974], [9.999, 8.451, 7.108], [4.839, 7.116, 0.095], [4.756, 0.627, 3.615], [7.452, 0.829, 4.964], [1.929, 1.096, 4.37], [6.411, 5.422, 5.622], [4.619, 8.567, 2.679], [10.209, 2.263, 5.239], [6.761, 4.109, 8.377], [8.589, 0.456, 0.639], [7.435, 9.881, 7.596]]}}, "structure_relaxed_by_dft": {"cubic_cell_side_angstrom": 10.858, "positions_angstrom": {"Ca": [[4.263, 5.768, 3.509], [7.155, 8.142, 4.726], [0.689, 1.671, 1.025], [8.461, 1.644, 8.248], [0.977, 4.821, 3.971], [1.675, 8.081, 1.908], [9.638, 4.828, 6.771], [9.294, 4.03, 10.71], [5.044, 7.287, 7.571], [2.382, 8.329, 8.726], [6.054, 9.94, 0.261], [4.591, 2.914, 5.862], [1.409, 1.611, 7.584], [4.99, 1.122, 9.017], [2.083, 8.167, 5.512], [8.001, 7.472, 1.171], [7.949, 3.899, 3.551], [10.564, 9.866, 9.918]], "O": [[6.096, 5.06, 7.162], [5.871, 4.264, 4.524], [2.311, 4.101, 7.828], [7.311, 4.265, 1.232], [3.1, 4.662, 5.29], [6.858, 8.494, 7.01], [4.036, 10.11, 10.047], [9.604, 7.086, 7.988], [10.146, 2.328, 6.895], [9.091, 9.666, 7.818], [8.629, 9.692, 0.525], [3.032, 1.397, 0.14], [3.395, 8.05, 3.614], [3.798, 1.062, 7.076], [4.8, 1.691, 2.253], [4.73, 10.217, 2.516], [8.336, 3.939, 8.492], [4.741, 10.389, 4.95], [10.305, 9.343, 3.195], [2.17, 5.812, 2.135], [0.131, 5.198, 8.973], [3.506, 1.593, 4.288], [3.996, 8.086, 1.174], [1.169, 2.262, 5.226], [6.828, 10.587, 8.894], [8.042, 10.478, 3.999], [6.235, 4.832, 9.69], [2.156, 10.649, 5.428], [2.806, 3.371, 1.767], [9.508, 8.24, 5.527], [7.989, 5.524, 5.371], [5.028, 5.673, 0.971], [6.101, 1.401, 4.297], [10.287, 0.666, 4.676], [2.257, 4.826, 10.461], [0.62, 7.216, 3.91], [9.22, 6.251, 10.562], [1.413, 0.802, 2.907], [3.68, 9.186, 7.015], [1.685, 10.82, 9.104], [3.975, 7.007, 9.605], [6.035, 7.939, 2.787], [8.356, 2.127, 5.068], [0.762, 5.467, 6.112], [7.101, 1.043, 0.603], [0.49, 7.731, 9.978], [0.847, 2.745, 9.542], [1.572, 10.025, 0.62], [2.879, 6.648, 7.082], [7.352, 0.209, 6.479], [10.056, 3.637, 4.412], [6.172, 2.636, 7.963], [9.575, 1.152, 10.403], [4.954, 3.136, 0.164], [5.515, 6.707, 5.306], [0.649, 8.779, 7.217], [0.324, 4.013, 1.319], [8.811, 7.187, 3.242], [9.442, 0.832, 2.094], [6.262, 7.757, 10.694]], "Si": [[5.952, 4.435, 0.381], [10.3, 6.637, 9.451], [9.596, 10.77, 3.437], [3.681, 10.55, 6.184], [2.282, 5.25, 6.581], [3.914, 2.357, 1.145], [1.417, 4.191, 9.224], [1.842, 4.585, 1.162], [2.607, 10.718, 10.447], [10.035, 7.885, 3.969], [9.975, 8.432, 7.094], [4.813, 7.112, 0.084], [4.756, 0.664, 3.6], [7.435, 0.817, 4.981], [1.928, 1.087, 4.363], [6.411, 5.399, 5.561], [4.58, 8.594, 2.666], [10.201, 2.241, 5.257], [6.73, 4.098, 8.341], [8.571, 0.467, 0.661], [7.414, 9.836, 7.609]]}}, "run_times": ["melt and quench on the learned potential PET-MAD-S 1.6 (with VASP's single points, to correct its pressure), 6 runs (99 to 101 atoms): 5,207 to 7,262 s each on 4 vCPUs (AMD EPYC).", "r²SCAN+rVV10 relaxation in VASP, 6 runs (99 to 101 atoms): 262 to 1,093 s each on 16 vCPUs (AMD EPYC).", "r²SCAN response to a field in VASP, 4 runs (99 to 101 atoms): 1,395 to 2,798 s each on 16 vCPUs (AMD EPYC).", "r²SCAN+rVV10 force constants in VASP, 4 runs (99 to 101 atoms): 494 to 782 s each on 16 vCPUs (AMD EPYC, Intel Xeon).", "r²SCAN+rVV10 elastic constants in VASP, 5 runs (99 to 101 atoms): 779 to 1,155 s each on 16 vCPUs (AMD EPYC).", "HSE06 levels in VASP, 4 runs (99 to 101 atoms): 169 to 306 s each on 16 vCPUs (AMD EPYC).", "r²SCAN optical spectrum in VASP, 4 runs (99 to 101 atoms): 481 to 893 s each on 16 vCPUs (AMD EPYC, Intel Xeon).", "r²SCAN+rVV10 elastic constants in VASP, with no result: 1,028 s on 16 vCPUs (AMD EPYC)."]}